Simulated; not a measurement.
{"formula": "CeYH2I4", "space_group": "P-6m2", "property": "refractive index and optical absorption", "method": {"name": "r²SCAN+rVV10 by independent particles, moved to HSE06's gap, without excitons, local fields, phonons or spin–orbit coupling", "program": "dft", "known_error": "We have no test on magnets, and in our tests on 54 other crystals with direct gaps over 1.2 eV, it missed the refractive index measured below the gap by 3% on average."}, "notes": ["Spin–orbit coupling, which is left out, splits a partly filled f shell, and may change the gap and this spectrum markedly.", "The onsets share the error of HSE06's gap. We have no test on such magnets, and in our tests on 44 magnetic insulators of 3d metals HSE06 missed the measured gap by 0.7 eV on average.", "The remaining notes are on the crystal's structure and ground state.", "r²SCAN leaves the 4f electron of trivalent Ce at the Fermi level, which can make an insulator a metal. A partly filled 4f shell has several states in r²SCAN, and a calculation can end in one that is up to 0.1 eV per atom above the lowest.", "r²SCAN+rVV10 can choose the wrong magnetic order, or give one to a crystal that really has none."], "caution": "Some of these results are doubtful; see the notes after them.", "structure": {"cell": {"a": 4.072, "c": 15.486}, "sites": [["Ce", "1a", 0, 0, 0], ["Y", "1b", 0, 0, 0.5], ["H", "1c", "1/3", "2/3", 0], ["H", "1f", "2/3", "1/3", 0.5], ["I", "2h", "1/3", "2/3", 0.3654], ["I", "2i", "2/3", "1/3", 0.1419]], "relaxed_in": "r²SCAN+rVV10", "starting_structure": "a calculated one from the Open Quantum Materials Database"}, "values": {"refractive_index_at_long_wavelengths": 2.07, "electronic_permittivity": 4.3, "refractive_index_at_589_nm": 2.12, "refractive_index_at_589_nm_by_polarisation": {"across c": 2.13, "along c": 2.1}, "birefringence_at_long_wavelengths": 0.024, "birefringence_at_589_nm": 0.033, "abbe_number": 31, "onset_of_direct_absorption_at_1_per_μm_eV": 3.54, "onset_above_band_gap_eV": 0.02, "onset_of_direct_absorption_at_10_per_μm_eV": 6.17, "direct_absorption_at_589_nm_per_μm": 0, "efficiency_of_an_ideal_solar_cell_0.5_μm_thick_by_direct_absorption_percent": 1.0}, "ground_state": {"method": "r²SCAN+rVV10", "program": "dft", "energy_above_hull_meV_per_atom": 7, "magnetic_order": "ferromagnetic", "kind_of_order_is_decided_in_this_method": false}, "notes_on_the_results": {"notes": ["Every transition is moved up by 2.71 eV, which makes the least direct gap 3.52 eV, as in HSE06. That is also its band gap. The calculated cell, of 32 atoms, is nearly 4 copies of a smaller one, whose bands it folds together, so the least direct gap here may be an indirect gap of that smaller cell.", "The transition across r²SCAN+rVV10's least direct gap is forbidden or nearly so: its Kane energy 2|p|²/m is under 0.01 eV. The first transition at that point whose mean Kane energy is 1 eV or more lies 2.64 eV higher.", "Some polarisation reaches 1 per μm at 3.54 eV, but from 4.57 to 4.84 eV none does, and only at 5.08 eV do they all. By axis, it is first reached at 3.54 eV across c and 5.08 eV along c. In between, the strongest absorption falls back to 0.00 per μm, at 4.03 eV.", "Up to 11 eV, the mean ε₂, smoothed by 0.1 eV, has peaks of 0.55 at 3.7 eV and 9.3 at 8.6 eV.", "The shift exceeds the gap that it corrects, so the strength of the absorption near the edge is uncertain. Where that absorption is strong, the index is uncertain too, even at long wavelengths. In a magnet one shift for all transitions is crude, and those within an ion's own shell, which colour many such crystals, are missing. Its magnetic order, with its orbitals, has less symmetry than the given structure, and so adds to any difference between polarisations. Domains, or warmth, would average that part out. Local fields would lower the index and the absorption most for light polarised perpendicular to its layers. In our tests on four layered semiconductors, that index less the one within the layers was 0.2 to 0.6 too high, so a large birefringence may be half the real one, and a small one many times too small or of the wrong sign. If p, d or f levels of I form a band edge, spin–orbit coupling mixes them, which can brighten a weak or forbidden transition, though not one that parity forbids, and can shrink the spread between polarisations. r²SCAN+rVV10 misplaces the f levels of Ce, so the transitions from or to them are unreliable.", "The order of its spins splits polarisations that the given structure makes alike, so the spread of the onsets is unsure, and the birefringence may owe something to that order.", "A weaker band lies below the main absorption, and the onset at 1 per μm may be either's.", "The remaining notes are on the crystal's structure and ground state.", "The magnetic order is undecided, since an order that lay near or below parallel spins in rougher runs has no final run on this structure.", "Beside the open 4f shell of trivalent Ce, the gap in r²SCAN+rVV10 usually opens at the 4f levels, and one of this size was typically a third of HSE06's in our tests."]}, "run_times": {"this_property": ["HSE06 single point with band energies (32 atoms, 9 k-points, bands at 6 k-points, spin-polarised): 43 min on 32 vCPUs (Intel Xeon).", "r²SCAN+rVV10 single point with independent-particle optics, 2 runs (32 atoms, 48 k-points, spin-polarised): 13 min (1 k-point for the optics, 117 empty bands) and 84 min (226 empty bands, k·p interpolation between the k-points) on 16 vCPUs (Intel Xeon).", "Together these used 49 vCPU-hours."]}}